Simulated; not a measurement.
{"material": "amorphous SiO₂/largely crystalline HfO₂ with an oxide layer of 75% Y and 25% La", "family": "dipole layers between amorphous silica and largely crystalline hafnia", "design": {"dopant": "Y", "codopant": "La", "share": 25}, "added_cations_1e14_per_cm2": {"La": 1.81, "Y": 5.44}, "method": "Learned potentials made this structure. NEP89 quenched the two films, and PET-MAD relaxed them, and then, with every mass set to 25 u, melted the middle of the stack at 5000 K, held it at 3200 K for 4.5 ps, cooled it to 1400 K in 9 ps and then to 100 K, and relaxed it. r²SCAN at 500 eV (PAW, Γ point, dipole correction) then relaxed it for up to 12 steps, towards 0.12 eV/Å. Atoms tagged 0 stayed where the potentials put them, and those tagged 2 moved as one body. The undoped stacks' and crystalline oxides' values were calculated beforehand in the DFT code, with the same PAW files. A threshold shift is the vacuum step of a blank, which is the same stack with a layer of HfO₂, less this stack's.", "check_against_measurements": "This method missed its check: for six elements, differences between mean shifts were 0.32 V off, where 0.25 was allowed and predicting no change gives 0.44. That supports a large change's direction, and not its size. The other quantities are unchecked. Measured with Y alone, in other stacks: −0.14 V for 0.1 nm of its oxide, and −0.22 V for 0.7 nm (Zheng et al., IEEE Transactions on Electron Devices, 2022).", "limits": "There is no silicon channel, gate metal or fixed charge, and the layer was put at the interface by hand. The potentials have no explicit long-range electrostatics. PET-MAD's energies favour large dipoles more than r²SCAN's do, so it probably exaggerates differences between layers. The slab's free faces can set its gap. The melt's height is fixed by an assumed volume for each oxide, which the added thickness mostly repeats.", "note": "This is one small glass. Its step scatters from glass to glass by 0.6 to 1.2 V, depending on the layer, so only the mean of many is a prediction. A state's shares are as the DFT code divides it among the atoms, and another division would give other shares.", "zero_of_the_shifts": "The blank only adds HfO₂ to HfO₂, which should shift nothing, yet its vacuum step lies 0.26 ± 0.05 V from that of the stack with no layer, for an unknown cause. So the zero of these shifts is unsure by about that much, and those from the blank were mostly more negative than the measured ones.", "threshold_shift_of_all_cells_V": {"mean": -0.357, "standard_error": 0.072, "cells": 128, "mean_from_the_stack_with_no_layer": -0.092}, "r2SCAN": {"vacuum_step_hafnia_less_silica_eV": -1.539, "slab_gap_eV": 4.017, "highest_filled_state_shares": {"Si": 0.0, "O": 0.94, "Hf": 0.05, "Y": 0.01, "La": 0.0}, "lowest_empty_state_shares": {"Si": 0.0, "O": 0.39, "Hf": 0.59, "Y": 0.01, "La": 0.0}, "threshold_shift_V": 0.066, "largest_force_left_eV_per_angstrom": 0.088, "dopants": {"La": {"effective_coordination_number": 5.78, "oxygen_bond_angstrom": 2.448, "share_of_its_oxygens_on_Si": 0.23, "share_of_its_oxygens_on_Hf": 0.77}, "Y": {"effective_coordination_number": 5.51, "oxygen_bond_angstrom": 2.277, "share_of_its_oxygens_on_Si": 0.26, "share_of_its_oxygens_on_Hf": 0.74}}, "Si_O_Si_bridges": 44, "oxygens_on_one_Si": 8, "O_O_bonds": 0}, "structure_from_the_learned_potentials": {"cell_angstrom": [10.5, 10.5, 29.0], "elements": "Si Si O O O O O Si O O Si O O O Si O O O Si O O Si Si O O O O Si O O O O Si O Si O Si O Si O O O O O Si O Si Si Si O O Si Si O O O O O O Si O O O O O Si O Si Si O Si O O O O Hf O Hf Hf Hf O O O O O O Hf Hf Hf O O O Hf Hf Hf O O O O O Hf O O O O Hf Hf O O Hf O Hf O O O Hf Hf O O O Hf Hf O O Hf O Hf Hf O Hf O Hf O O O O O O O O O O O O O Y O O Y Y Y Y O O Y O La La O O O O O O", "tags": "00011101010000001100100100011011000111101101111110000000010110110001011022212212211211211212211211212222111122221212121212111122212211111111222211111111111111111111", "positions_angstrom": [[7.484, 8.54, 6.056], [7.099, 0.85, 6.044], [1.597, 6.34, 5.714], [6.184, 1.153, 11.988], [5.399, 3.762, 11.793], [0.018, 8.484, 10.954], [4.735, 9.194, 8.722], [1.516, 7.931, 10.871], [6.748, 2.186, 5.178], [8.255, 9.168, 11.612], [2.865, 2.581, 6.181], [6.34, 3.605, 7.289], [8.898, 7.745, 6.103], [1.711, 3.65, 5.744], [1.023, 4.974, 6.355], [5.766, 0.5, 6.944], [3.402, 5.279, 12.608], [8.038, 3.895, 11.41], [5.43, 6.338, 5.82], [4.28, 2.982, 5.541], [4.362, 1.486, 9.898], [6.027, 9.98, 8.195], [9.657, 0.68, 7.875], [9.815, 5.515, 12.471], [5.428, 6.012, 7.435], [2.886, 7.628, 7.67], [1.308, 4.886, 7.957], [2.89, 1.529, 13.83], [1.508, 6.459, 10.2], [9.919, 5.189, 6.163], [6.501, 0.137, 9.597], [9.81, 5.109, 9.813], [6.574, 5.019, 8.071], [10.076, 2.051, 8.669], [5.82, 3.424, 5.748], [1.782, 1.654, 9.943], [5.402, 0.565, 10.742], [1.657, 2.019, 14.755], [3.799, 3.934, 11.799], [6.456, 7.503, 5.39], [2.459, 0.254, 12.92], [0.059, 3.156, 11.235], [7.07, 8.876, 7.604], [8.322, 6.213, 15.126], [6.616, 4.666, 11.229], [6.381, 4.875, 9.64], [9.572, 4.455, 11.289], [3.322, 9.435, 12.55], [9.433, 9.711, 10.642], [3.097, 2.569, 7.78], [2.08, 8.963, 5.584], [1.762, 10.338, 6.415], [2.645, 7.499, 6.066], [8.332, 1.097, 7.064], [2.472, 10.2, 7.858], [7.482, 9.965, 5.244], [10.321, 6.966, 8.114], [2.417, 8.902, 9.98], [4.007, 6.961, 5.376], [0.536, 5.835, 9.049], [4.494, 9.834, 11.467], [2.395, 1.121, 5.66], [9.364, 9.984, 8.995], [3.24, 3.774, 10.275], [0.201, 0.15, 6.744], [9.241, 6.435, 6.993], [7.943, 5.784, 7.684], [0.215, 1.89, 10.221], [3.154, 8.936, 8.592], [10.08, 0.656, 11.072], [3.117, 2.383, 9.399], [5.884, 4.93, 5.092], [5.629, 4.216, 21.892], [5.631, 7.717, 21.885], [8.156, 0.723, 22.086], [8.214, 7.715, 19.246], [8.154, 7.721, 22.083], [4.372, 0.717, 23.469], [2.813, 0.792, 19.219], [9.622, 4.219, 23.481], [2.902, 7.714, 22.076], [1.612, 7.234, 17.949], [2.939, 4.18, 18.994], [0.382, 0.73, 21.888], [5.815, 0.984, 17.527], [1.645, 5.992, 20.368], [4.374, 4.215, 23.474], [7.716, 0.903, 16.798], [0.857, 7.752, 19.686], [5.662, 2.469, 23.849], [0.723, 4.012, 17.761], [0.378, 4.217, 21.898], [9.622, 7.72, 23.47], [8.242, 4.277, 19.478], [1.087, 4.119, 19.714], [3.223, 2.463, 23.904], [4.483, 6.168, 19.41], [9.422, 1.907, 16.254], [0.414, 9.472, 23.832], [7.437, 9.722, 15.841], [1.791, 9.468, 22.365], [0.38, 7.716, 21.887], [2.906, 0.72, 22.078], [3.224, 9.465, 23.89], [9.74, 6.213, 19.334], [10.068, 0.753, 19.755], [4.769, 4.029, 19.719], [8.287, 4.454, 17.549], [8.473, 5.975, 23.902], [9.626, 0.721, 23.472], [5.633, 0.727, 21.89], [1.787, 2.467, 22.378], [0.073, 4.15, 15.335], [5.662, 9.468, 23.836], [1.648, 2.213, 20.288], [7.038, 5.969, 22.374], [0.85, 2.357, 16.615], [8.154, 4.22, 22.095], [6.772, 2.306, 15.564], [3.224, 5.97, 23.9], [5.178, 7.985, 19.756], [7.041, 9.472, 22.373], [1.672, 9.633, 20.177], [6.395, 7.864, 18.174], [7.082, 7.594, 16.06], [6.851, 2.916, 20.117], [4.371, 7.714, 23.464], [1.786, 5.964, 22.377], [8.475, 9.47, 23.901], [4.687, 2.404, 16.474], [0.413, 5.972, 23.848], [7.038, 2.471, 22.38], [7.234, 6.0, 20.199], [0.718, 0.922, 18.2], [6.91, 9.178, 20.283], [4.286, 2.026, 19.839], [9.698, 2.928, 19.818], [4.256, 9.738, 19.407], [8.758, 7.701, 17.32], [2.98, 1.574, 17.348], [8.475, 2.47, 23.908], [5.662, 5.968, 23.841], [0.414, 2.467, 23.851], [2.903, 4.216, 22.092], [4.262, 1.296, 14.66], [1.932, 4.454, 14.208], [9.69, 9.065, 19.667], [5.265, 3.901, 17.805], [8.264, 7.186, 12.801], [8.368, 3.902, 15.486], [3.597, 5.642, 17.177], [6.124, 0.737, 19.631], [5.306, 6.561, 15.99], [6.628, 6.048, 12.057], [4.419, 6.816, 14.014], [6.641, 8.005, 14.069], [10.407, 6.149, 16.771], [6.173, 10.354, 13.789], [8.299, 0.74, 18.75], [3.074, 2.804, 12.781], [2.348, 8.125, 12.272], [3.432, 3.852, 15.781], [4.151, 8.963, 13.847], [2.524, 6.26, 15.22]]}, "structure_after_r2SCAN": {"cell_angstrom": [10.5, 10.5, 29.0], "elements": "Si Si O O O O O Si O O Si O O O Si O O O Si O O Si Si O O O O Si O O O O Si O Si O Si O Si O O O O O Si O Si Si Si O O Si Si O O O O O O Si O O O O O Si O Si Si O Si O O O O Hf O Hf Hf Hf O O O O O O Hf Hf Hf O O O Hf Hf Hf O O O O O Hf O O O O Hf Hf O O Hf O Hf O O O Hf Hf O O O Hf Hf O O Hf O Hf Hf O Hf O Hf O O O O O O O O O O O O O Y O O Y Y Y Y O O Y O La La O O O O O O", "tags": "00011101010000001100100100011011000111101101111110000000010110110001011022212212211211211212211211212222111122221212121212111122212211111111222211111111111111111111", "positions_angstrom": [[7.484, 8.54, 6.056], [7.099, 0.85, 6.044], [1.597, 6.34, 5.714], [6.292, 1.292, 11.84], [5.538, 3.794, 11.748], [0.023, 8.481, 11.028], [4.735, 9.194, 8.722], [1.554, 7.973, 10.901], [6.748, 2.186, 5.178], [8.28, 9.305, 11.586], [2.865, 2.581, 6.181], [6.34, 3.605, 7.289], [8.898, 7.745, 6.103], [1.711, 3.65, 5.744], [1.023, 4.974, 6.355], [5.766, 0.5, 6.944], [3.62, 5.446, 12.373], [8.138, 3.901, 11.38], [5.43, 6.338, 5.82], [4.28, 2.982, 5.541], [4.428, 1.518, 9.821], [6.027, 9.98, 8.195], [9.657, 0.68, 7.875], [9.92, 5.504, 12.442], [5.428, 6.012, 7.435], [2.886, 7.628, 7.67], [1.308, 4.886, 7.957], [3.166, 1.677, 13.68], [1.535, 6.506, 10.202], [9.919, 5.189, 6.163], [6.569, 0.156, 9.542], [9.854, 5.132, 9.8], [6.574, 5.019, 8.071], [10.076, 2.051, 8.669], [5.82, 3.424, 5.748], [1.854, 1.708, 9.938], [5.481, 0.631, 10.665], [1.977, 2.209, 14.628], [3.964, 4.052, 11.642], [6.456, 7.503, 5.39], [2.668, 0.354, 12.879], [0.141, 3.169, 11.202], [7.07, 8.876, 7.604], [8.694, 6.487, 14.865], [6.743, 4.707, 11.218], [6.447, 4.942, 9.647], [9.666, 4.458, 11.264], [3.475, 9.5, 12.516], [9.492, 9.761, 10.635], [3.097, 2.569, 7.78], [2.08, 8.963, 5.584], [1.762, 10.338, 6.415], [2.645, 7.499, 6.066], [8.332, 1.097, 7.064], [2.472, 10.2, 7.858], [7.482, 9.965, 5.244], [10.321, 6.966, 8.114], [2.39, 8.948, 9.964], [4.007, 6.961, 5.376], [0.574, 5.864, 9.045], [4.618, 9.884, 11.386], [2.395, 1.121, 5.66], [9.41, 9.981, 8.995], [3.38, 3.86, 10.138], [0.201, 0.15, 6.744], [9.241, 6.435, 6.993], [7.943, 5.784, 7.684], [0.284, 1.908, 10.19], [3.154, 8.936, 8.592], [10.201, 0.665, 11.06], [3.18, 2.424, 9.375], [5.884, 4.93, 5.092], [6.106, 4.521, 21.59], [6.108, 8.022, 21.583], [8.634, 1.028, 21.784], [8.678, 8.009, 18.963], [8.631, 8.026, 21.781], [4.85, 1.022, 23.167], [3.283, 1.091, 18.956], [10.099, 4.524, 23.179], [3.38, 8.018, 21.774], [2.07, 7.527, 17.67], [3.422, 4.47, 18.74], [0.859, 1.034, 21.586], [6.241, 1.224, 17.24], [2.124, 6.306, 20.072], [4.851, 4.52, 23.173], [8.115, 1.139, 16.488], [1.32, 8.052, 19.394], [6.14, 2.774, 23.547], [1.208, 4.337, 17.492], [0.855, 4.522, 21.596], [10.1, 8.025, 23.168], [8.735, 4.592, 19.165], [1.578, 4.431, 19.432], [3.7, 2.768, 23.602], [4.969, 6.464, 19.123], [9.792, 2.189, 16.01], [0.891, 9.776, 23.53], [7.836, 9.937, 15.554], [2.268, 9.772, 22.063], [0.857, 8.02, 21.585], [3.384, 1.025, 21.777], [3.701, 9.77, 23.588], [10.199, 6.495, 19.049], [10.484, 1.042, 19.474], [5.272, 4.318, 19.422], [8.742, 4.767, 17.247], [8.95, 6.28, 23.601], [10.103, 1.026, 23.17], [6.11, 1.032, 21.588], [2.264, 2.772, 22.076], [0.434, 4.403, 15.113], [6.139, 9.773, 23.535], [2.123, 2.523, 19.995], [7.516, 6.274, 22.072], [1.198, 2.62, 16.429], [8.631, 4.525, 21.793], [7.162, 2.543, 15.269], [3.701, 6.275, 23.598], [5.633, 8.28, 19.477], [7.518, 9.776, 22.071], [2.149, 9.914, 19.894], [6.843, 8.157, 17.895], [7.459, 7.825, 15.857], [7.331, 3.228, 19.805], [4.848, 8.019, 23.162], [2.263, 6.269, 22.075], [8.952, 9.775, 23.599], [5.12, 2.66, 16.193], [0.89, 6.276, 23.547], [7.516, 2.776, 22.078], [7.696, 6.299, 19.907], [1.142, 1.172, 17.941], [7.38, 9.469, 19.984], [4.761, 2.319, 19.567], [10.164, 3.212, 19.504], [4.733, 10.039, 19.141], [9.193, 7.976, 17.041], [3.415, 1.877, 17.114], [8.952, 2.774, 23.606], [6.139, 6.273, 23.539], [0.892, 2.772, 23.55], [3.38, 4.521, 21.79], [4.571, 1.467, 14.449], [2.296, 4.644, 14.047], [10.144, 9.361, 19.379], [5.724, 4.152, 17.513], [8.486, 7.278, 12.67], [8.763, 4.163, 15.176], [3.983, 5.895, 16.944], [6.592, 1.04, 19.339], [5.7, 6.748, 15.795], [6.771, 6.073, 12.082], [4.848, 6.903, 13.802], [6.885, 8.145, 13.881], [10.863, 6.449, 16.468], [6.438, 10.458, 13.588], [8.736, 1.014, 18.441], [3.242, 2.925, 12.601], [2.424, 8.233, 12.262], [3.909, 4.104, 15.477], [4.374, 9.017, 13.75], [2.857, 6.452, 15.028]]}, "run_times": ["melt and quench of 2 cells with the learned potential PET-MAD, 64 runs (164 atoms): 2,254 to 5,238 s each on 4 vCPUs (AMD EPYC, Intel Xeon).", "r²SCAN relaxation, 128 runs (164 atoms): 128 to 759 s each on 16 vCPUs (AMD EPYC, Intel Xeon).", "HSE06 single point, 4 runs (164 atoms): 476 to 512 s each on 16 vCPUs (AMD EPYC)."]}